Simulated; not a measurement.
{"formula": "Nb5Rh", "space_group": "Cmmm", "property": "electric field gradients and quadrupole couplings", "method": {"name": "r²SCAN", "program": "dft", "known_error": "In our tests on 74 crystals, 83 quadrupole couplings of various elements lay typically 10% from the measured ones, and within 25% four times in five, though small ones can be far off."}, "notes": ["The gradients are for atoms at rest. Vzz is the tensor's principal value of largest size. A coupling is the size of eQVzz/h, for the isotope's tabulated quadrupole moment Q (Stone, IAEA, INDC(NDS)-0833, 2021). A site's number counts its element's sites in the structure's order."], "caution": "Some of these results are doubtful; see the notes after them.", "structure": {"cell": {"a": 4.622, "b": 13.671, "c": 3.264}, "sites": [["Nb", "2a", 0, 0, 0], ["Nb", "4i", 0, 0.3356, 0], ["Nb", "4j", 0, 0.1641, 0.5], ["Rh", "2c", 0.5, 0, 0.5]], "relaxed_in": "r²SCAN", "starting_structure": "a calculated one from the Alexandria database"}, "values": {"sites": {"Nb1": {"Vzz_1e21_V_per_m2": -1.21, "asymmetry": 0.61, "Vzz_axis": "along c", "isotope": "93Nb", "quadrupole_coupling_size_MHz": 9.32, "highest_NQR_line_MHz": 1.51}, "Nb2": {"Vzz_1e21_V_per_m2": 0.91, "asymmetry": 0.05, "Vzz_axis": "along a", "isotope": "93Nb", "quadrupole_coupling_size_MHz": 7.07, "highest_NQR_line_MHz": 1.18}, "Nb3": {"Vzz_1e21_V_per_m2": -4.21, "asymmetry": 0.33, "Vzz_axis": "along c", "isotope": "93Nb", "quadrupole_coupling_size_MHz": 32.6, "highest_NQR_line_MHz": 5.39}, "Rh": {"Vzz_1e21_V_per_m2": 9.13, "asymmetry": 0.46}}}, "ground_state": {"method": "r²SCAN", "program": "dft", "energy_above_hull_meV_per_atom": 25, "magnetic_order": "none"}, "notes_on_the_results": {"notes": ["By Löwdin's projections, Nb1's d orbitals hold 4.23 electrons, and dxy + dx²−y² − (dxz + dyz)/2 − dz² is −0.05, with z along the axis of Vzz; Nb2's d orbitals hold 4.27 electrons, and dxy + dx²−y² − (dxz + dyz)/2 − dz² is −0.12, with z along the axis of Vzz; Nb3's d orbitals hold 4.40 electrons, and dxy + dx²−y² − (dxz + dyz)/2 − dz² is −0.02, with z along the axis of Vzz. These counts move charge from anions to cations, so they compare only between sites with like neighbours, and to about 0.03 electron. A positive imbalance makes Vzz more positive, but uneven p orbitals, which aren't counted, often outweigh it.", "At Rh, a coarser mesh of k-points may change the gradient by up to a quarter, or by 0.04 × 10²¹ V/m² where it is small."]}, "run_times": {"this_property": ["r²SCAN single point with electric field gradients (6 atoms, 3,900 k-points): 14 s on 16 vCPUs (AMD EPYC).", "r²SCAN single point with electric field gradients (6 atoms, 1,800 k-points): 18 s on 4 vCPUs (AMD EPYC).", "r²SCAN single point (6 atoms, 864 k-points): 19 s on 4 vCPUs (AMD EPYC).", "Together these used 6.2 vCPU-minutes."]}}